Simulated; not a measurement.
{"material": "ScAs on InAlP₂(110)", "family": "semiconductors under one contact", "design": {"semiconductor": "InAlP2", "face": "(110)", "contact": "ScAs"}, "name": "ScAs on InAlP₂(110)", "semiconductor": "InAlP2", "semiconductor_face": "(110)", "contact": "ScAs", "contact_structure": "rock salt", "contact_space_group": "Fm-3m", "spin": "none, so any magnetic order is left out", "terminating_element": null, "segregated_element": null, "method": "Periodic cells of alternating semiconductor and contact, each with two interfaces and its own orientation of the contact, which takes the strain. The learned potential PET-MAD chose each cell's endings and arrangement. Our DFT code then relaxed all but the semiconductor's middle in r²SCAN (PAW, 480 eV). A barrier joins r²SCAN's Fermi level to the bulk's HSE06 band edges through the electrostatic potential in that middle, with spin–orbit coupling in the valence edge. It and the interface energy are means of the cell's two interfaces. The interface energy is against the bulk semiconductor and the strained contact, whose strain energy is the learned potential's, at the chemical potentials given, which are in the middle of any range that is left free, and against the pure element for any added atoms. That with no reservoir has each cell at the potentials that favour it least, of those that the two crystals allow with the difference between the two mixed elements held as given. A relaxation has settled once its forces are under 0.12 eV/Å and the next step promises under 0.03 eV, or once they are under 0.35 eV/Å and two steps have gained under 0.03 eV.", "check_against_measurements": {"summary": "The calculated electron barriers were compared with 84 published values, for cleanly laid metals and a few silicides on 16 semiconductors, and their difference between two semiconductors under one contact was 0.42 eV off (root mean square), or 0.38 eV without two partly finished cases. Diamond, SiC, GaN and ZnO were then set aside, as their barriers had been 0.6 to 1.2 eV off in separate checks of changing the contact, and on the other eleven it was 0.30 eV off, against 0.58 eV for predicting none, with barriers that were 0.16 eV too low on average, and nearly 0.4 eV on ZnS, ZnTe and CdTe. The difference between two contacts on one III–V crystal was worse than predicting none, and so was that between two nitrides or other such compounds on Si or Ge. On Ge, counting a later comparison, six of the seven contacts that were calculated under 0.35 eV measure 0.49 to 0.60. The ordered alloys, InAs, GaSb, AlSb, AlP, BP, BAs, BeTe, CdSe, the polar faces of CdS, compound contacts on any of these but Si and Ge, hole barriers, interface energies and the effect of changing the face are unchecked.", "properties": {"electron barrier": {"bar": "missed, with an error in a change of 0.42 eV, against a bar of 0.40 and 1.50 for predicting no change, once two partly finished cases are counted", "least_change_taken_as_resolved": "0.45 eV"}}, "failed": {"a barrier's change between two contacts on one III–V crystal": "an error in a change of 0.22 eV, against a bar of 0.40 and 0.17 for predicting no change", "a barrier's change between two nitrides or other such compounds on Si or Ge": "an error in a change of 0.36 eV, against a bar of 0.40 and 0.26 for predicting no change"}}, "notes": ["arsenic's chemical potential is against its layers as r²SCAN relaxed them, which lie much further apart than in grey arsenic", "every interface is clean and at 0 K; the search lets the outer 3 to 4 Å of each crystal mix, which for a reactive metal can take up most or all of the contact, as that may be only 11 Å thick", "the search is short and can miss the lowest arrangement, and the barriers have no image lowering or band bending", "the k-mesh is shifted to leave out the zone's centre, so states at a band's very edge aren't sampled; a negative barrier means that the Fermi level lies in the band, and its size is rough", "VASP supplied the band edges' small steps from the k-mesh to the true extrema, and the spin–orbit shift", "the two mixed elements' chemical potentials differ as the energies of formation of InP and AlP do, or as nearly as the contact allows", "InAlP₂ is an ordered crystal, which stands for the alloy with equal parts"], "caution": "Some of these results are doubtful; see the notes after them.", "electron_barrier_eV": 1.04, "hole_barrier_eV": 1.2, "hse06_band_gap_eV": 2.23, "interface_energy_J_per_m2": 0.71, "interface_energy_with_no_reservoir_J_per_m2": 1.32, "values_are": "means over the cells", "cells_without_a_result": 0, "barrier_standard_error_eV": 0.13, "barrier_standard_error_is": "from these cells' scatter", "chemical_potentials_against_the_elements_eV": {"In": -0.36, "Al": -1.1, "P": -0.36, "Sc": -1.61, "As": -1.61}, "cells": [{"contact_face": "(110)", "contact_strains_percent": [4.0, 3.6], "area_angstrom2": 45.7, "formula": "Al14As12In14P29Sc14", "electron_barrier_eV": 1.3, "hole_barrier_eV": 0.93, "interface_energy_J_per_m2": 0.55, "rough_electron_barriers_at_the_semiconductors_upper_and_lower_faces_from_the_field_in_its_middle_eV": [1.45, 1.15], "k_mesh": [4, 4, 1], "largest_force_eV_per_angstrom": 0.029, "relaxation_settled": true, "thickest_mixed_layer_angstrom": 0.0, "contact_atoms": 26, "contact_atoms_over_3.6_angstrom_from_the_semiconductors": 17, "structure_from_the_learned_potential": {"lattice_angstrom": [[4.012, 5.692, 0.0], [-4.012, 5.692, 0.0], [-0.533, -2.869, 41.166]], "species": ["Sc", "Sc", "As", "As", "As", "As", "Sc", "Sc", "P", "P", "In", "In", "Al", "Al", "P", "P", "In", "In", "P", "P", "Al", "P", "Al", "P", "In", "In", "P", "P", "Al", "P", "Al", "P", "In", "In", "P", "P", "Al", "P", "Al", "P", "In", "In", "P", "P", "Al", "P", "Al", "P", "P", "P", "In", "In", "Al", "P", "Al", "P", "In", "P", "P", "In", "P", "Al", "Al", "P", "P", "Sc", "Sc", "As", "Sc", "Sc", "As", "Sc", "Sc", "As", "As", "Sc", "Sc", "As", "As", "Sc", "Sc", "As", "As"], "cartesian_positions_angstrom": [[0.027, 1.967, -16.124], [0.027, 7.657, -16.124], [0.024, 10.484, -16.112], [0.024, 4.792, -16.115], [-1.981, 7.565, -14.341], [2.031, 7.565, -14.341], [2.03, 4.83, -14.25], [-1.981, 4.83, -14.251], [0.01, 4.534, -12.159], [0.01, 10.227, -12.159], [-1.999, 8.523, -11.931], [2.013, 8.524, -11.931], [0.008, 5.675, -10.086], [0.008, 11.367, -10.086], [-1.998, 6.971, -9.987], [2.014, 6.972, -9.987], [2.01, 8.557, -8.0], [-2.002, 8.557, -8.0], [0.005, 4.414, -8.044], [0.005, 10.106, -8.044], [-4.012, 5.692, -6.018], [-2.006, 6.986, -6.018], [0.0, 5.692, -6.018], [2.006, 6.986, -6.018], [2.006, 2.846, -4.012], [-2.006, 2.846, -4.012], [0.0, 10.09, -4.012], [0.0, 4.398, -4.012], [-4.012, 5.692, -2.006], [-2.006, 6.986, -2.006], [0.0, 5.692, -2.006], [2.006, 6.986, -2.006], [2.006, 2.846, 0.0], [-2.006, 2.846, 0.0], [0.0, 10.09, 0.0], [0.0, 4.398, 0.0], [-4.012, 5.692, 2.006], [-2.006, 6.986, 2.006], [0.0, 5.692, 2.006], [2.006, 6.986, 2.006], [2.006, 2.846, 4.012], [-2.006, 2.846, 4.012], [0.0, 10.09, 4.012], [0.0, 4.398, 4.012], [-4.012, 5.692, 6.018], [-2.006, 6.986, 6.018], [0.0, 5.692, 6.018], [2.006, 6.986, 6.018], [-0.014, 4.372, 8.01], [0.012, 10.099, 8.018], [-1.993, 8.564, 7.979], [1.988, 8.501, 8.096], [-0.032, 11.442, 9.993], [-1.996, 6.952, 9.939], [0.001, 5.652, 10.016], [1.967, 6.98, 10.146], [-1.885, 8.65, 11.75], [0.191, 10.081, 11.882], [-0.063, 4.231, 11.934], [2.074, 8.132, 12.513], [-0.813, 7.582, 13.898], [-0.375, 5.263, 14.022], [-0.376, 10.013, 14.134], [1.576, 4.803, 15.432], [-2.416, 4.746, 15.457], [1.383, 7.611, 15.52], [-2.444, 7.607, 15.785], [-0.569, 1.926, 17.38], [-0.506, 4.718, 17.447], [-0.495, 10.522, 17.455], [-0.481, 7.615, 17.486], [1.5, 7.615, 19.367], [-2.521, 7.618, 19.374], [-2.507, 4.773, 19.307], [1.503, 4.768, 19.301], [-0.502, 4.774, 21.243], [-0.503, 10.46, 21.243], [-0.511, 7.617, 21.231], [-0.507, 1.925, 21.228], [1.498, 7.616, 23.139], [-2.509, 7.616, 23.142], [-2.513, 4.768, 23.101], [1.499, 4.77, 23.101]]}, "structure_relaxed_in_r2scan": {"lattice_angstrom": [[4.012, 5.692, 0.0], [-4.012, 5.692, 0.0], [-0.526, -2.866, 41.131]], "species": ["Sc", "Sc", "As", "As", "As", "As", "Sc", "Sc", "P", "P", "In", "In", "Al", "Al", "P", "P", "In", "In", "P", "P", "Al", "P", "Al", "P", "In", "In", "P", "P", "Al", "P", "Al", "P", "In", "In", "P", "P", "Al", "P", "Al", "P", "In", "In", "P", "P", "Al", "P", "Al", "P", "P", "P", "In", "In", "Al", "P", "Al", "P", "In", "P", "P", "In", "P", "Al", "Al", "P", "P", "Sc", "Sc", "As", "Sc", "Sc", "As", "Sc", "Sc", "As", "As", "Sc", "Sc", "As", "As", "Sc", "Sc", "As", "As"], "cartesian_positions_angstrom": [[0.021, 1.962, -16.122], [0.02, 7.654, -16.122], [0.02, 10.484, -16.112], [0.018, 4.792, -16.115], [-1.986, 7.57, -14.34], [2.025, 7.57, -14.34], [2.025, 4.835, -14.269], [-1.986, 4.835, -14.269], [0.011, 4.522, -12.158], [0.011, 10.214, -12.157], [-1.996, 8.524, -11.924], [2.016, 8.524, -11.924], [0.007, 5.67, -10.089], [0.007, 11.362, -10.089], [-1.999, 6.965, -9.985], [2.013, 6.965, -9.985], [2.01, 8.553, -8.004], [-2.002, 8.553, -8.004], [0.004, 4.413, -8.041], [0.004, 10.105, -8.041], [-4.012, 5.692, -6.018], [-2.006, 6.986, -6.018], [0.0, 5.692, -6.018], [2.006, 6.986, -6.018], [2.006, 2.846, -4.012], [-2.006, 2.846, -4.012], [0.0, 10.09, -4.012], [0.0, 4.398, -4.012], [-4.012, 5.692, -2.006], [-2.006, 6.986, -2.006], [0.0, 5.692, -2.006], [2.006, 6.986, -2.006], [2.006, 2.846, 0.0], [-2.006, 2.846, 0.0], [0.0, 10.09, 0.0], [0.0, 4.398, 0.0], [-4.012, 5.692, 2.006], [-2.006, 6.986, 2.006], [0.0, 5.692, 2.006], [2.006, 6.986, 2.006], [2.006, 2.846, 4.012], [-2.006, 2.846, 4.012], [0.0, 10.09, 4.012], [0.0, 4.398, 4.012], [-4.012, 5.692, 6.018], [-2.006, 6.986, 6.018], [0.0, 5.692, 6.018], [2.006, 6.986, 6.018], [-0.011, 4.377, 8.014], [0.012, 10.101, 8.02], [-1.99, 8.562, 7.984], [1.993, 8.502, 8.096], [-0.04, 11.437, 9.999], [-1.999, 6.942, 9.935], [0.006, 5.648, 10.026], [1.968, 6.987, 10.145], [-1.893, 8.623, 11.76], [0.173, 10.079, 11.903], [-0.063, 4.23, 11.953], [2.078, 8.124, 12.512], [-0.785, 7.58, 13.904], [-0.377, 5.239, 14.043], [-0.382, 10.042, 14.151], [1.576, 4.801, 15.431], [-2.416, 4.766, 15.454], [1.384, 7.619, 15.521], [-2.43, 7.599, 15.792], [-0.57, 1.931, 17.362], [-0.506, 4.712, 17.47], [-0.494, 10.528, 17.471], [-0.477, 7.621, 17.485], [1.504, 7.616, 19.379], [-2.522, 7.624, 19.384], [-2.507, 4.776, 19.291], [1.504, 4.772, 19.287], [-0.504, 4.772, 21.237], [-0.505, 10.468, 21.237], [-0.511, 7.618, 21.214], [-0.506, 1.926, 21.218], [1.495, 7.622, 23.116], [-2.512, 7.622, 23.12], [-2.512, 4.772, 23.084], [1.5, 4.771, 23.084]]}}, {"contact_face": "(110)", "contact_strains_percent": [4.0, 3.6], "area_angstrom2": 68.5, "formula": "Al18As18In21P41Sc23", "electron_barrier_eV": 1.15, "hole_barrier_eV": 1.09, "interface_energy_J_per_m2": 0.51, "rough_electron_barriers_at_the_semiconductors_upper_and_lower_faces_from_the_field_in_its_middle_eV": [0.94, 1.36], "k_mesh": [4, 4, 1], "largest_force_eV_per_angstrom": 0.041, "relaxation_settled": true, "thickest_mixed_layer_angstrom": 2.0, "contact_atoms": 41, "contact_atoms_over_3.6_angstrom_from_the_semiconductors": 23, "structure_from_the_learned_potential": {"lattice_angstrom": [[4.012, 5.692, 0.0], [-8.024, 5.692, 0.0], [-2.647, 1.359, 40.035]], "species": ["Sc", "As", "As", "Sc", "As", "Sc", "P", "Sc", "Sc", "Sc", "As", "P", "Sc", "In", "P", "In", "In", "P", "P", "P", "Al", "P", "Al", "Al", "In", "In", "In", "P", "P", "P", "Al", "P", "Al", "P", "Al", "P", "In", "In", "In", "P", "P", "P", "Al", "P", "Al", "P", "Al", "P", "In", "In", "In", "P", "P", "P", "Al", "P", "Al", "P", "Al", "P", "In", "In", "In", "P", "P", "P", "Al", "P", "Al", "P", "Al", "P", "P", "P", "P", "In", "In", "In", "Al", "Al", "P", "P", "Al", "P", "P", "P", "In", "In", "P", "In", "Sc", "As", "Sc", "As", "Sc", "Sc", "P", "As", "Sc", "As", "Sc", "As", "Sc", "Sc", "Sc", "Sc", "As", "As", "As", "Sc", "Sc", "Sc", "As", "As", "As", "Sc", "Sc", "Sc", "As", "As", "As"], "cartesian_positions_angstrom": [[2.038, 6.348, -16.285], [-0.684, 5.286, -16.263], [0.711, 1.501, -16.177], [-4.637, 8.115, -16.118], [-1.989, 9.097, -16.069], [-3.388, 4.406, -16.069], [2.592, 4.454, -14.683], [0.108, 3.511, -14.427], [-1.244, 7.001, -14.385], [-6.858, 5.268, -14.309], [-2.622, 2.463, -14.21], [-3.976, 6.317, -14.17], [1.979, 6.038, -12.62], [-5.86, 8.037, -12.482], [-0.408, 5.12, -12.397], [-3.101, 4.488, -12.371], [-2.053, 8.543, -12.08], [-4.064, 10.137, -11.907], [2.028, 7.054, -10.208], [-5.954, 6.907, -10.078], [-0.041, 5.807, -10.081], [-2.048, 7.094, -9.951], [-4.016, 11.39, -9.932], [-3.947, 5.67, -9.918], [-1.966, 2.8, -8.092], [-6.02, 8.509, -8.089], [-2.03, 8.6, -7.957], [0.006, 4.405, -8.1], [-3.974, 4.352, -7.975], [-4.046, 10.089, -7.958], [-4.012, 5.692, -6.018], [-2.006, 6.986, -6.018], [-8.024, 5.692, -6.018], [-6.018, 6.986, -6.018], [0.0, 5.692, -6.018], [2.006, 6.986, -6.018], [-2.006, 8.538, -4.012], [2.006, 2.846, -4.012], [-2.006, 2.846, -4.012], [-4.012, 4.398, -4.012], [-4.012, 10.09, -4.012], [0.0, 4.398, -4.012], [-4.012, 5.692, -2.006], [-2.006, 6.986, -2.006], [-8.024, 5.692, -2.006], [-6.018, 6.986, -2.006], [0.0, 5.692, -2.006], [2.006, 6.986, -2.006], [-2.006, 8.538, 0.0], [2.006, 2.846, 0.0], [-2.006, 2.846, 0.0], [-4.012, 4.398, 0.0], [-4.012, 10.09, 0.0], [0.0, 4.398, 0.0], [-4.012, 5.692, 2.006], [-2.006, 6.986, 2.006], [-8.024, 5.692, 2.006], [-6.018, 6.986, 2.006], [0.0, 5.692, 2.006], [2.006, 6.986, 2.006], [-2.006, 8.538, 4.012], [2.006, 2.846, 4.012], [-2.006, 2.846, 4.012], [-4.012, 4.398, 4.012], [-4.012, 10.09, 4.012], [0.0, 4.398, 4.012], [-4.012, 5.692, 6.018], [-2.006, 6.986, 6.018], [-8.024, 5.692, 6.018], [-6.018, 6.986, 6.018], [0.0, 5.692, 6.018], [2.006, 6.986, 6.018], [-4.037, 4.378, 7.953], [0.024, 4.376, 8.022], [-4.024, 10.098, 8.089], [-2.007, 2.872, 7.995], [-2.03, 8.548, 8.017], [-6.009, 8.5, 8.06], [-3.921, 5.588, 9.965], [-0.008, 5.778, 9.937], [-2.016, 6.983, 9.975], [2.0, 7.045, 10.004], [-4.093, 11.379, 10.121], [-5.995, 6.922, 10.19], [-4.007, 4.193, 11.835], [-0.182, 4.536, 11.952], [1.849, 3.065, 12.01], [-2.009, 2.59, 12.235], [-4.296, 10.436, 12.362], [-1.974, 7.795, 12.438], [-5.909, 5.522, 12.773], [0.032, 5.661, 14.018], [-2.757, 4.731, 14.334], [-6.59, 7.587, 14.366], [2.764, 6.506, 14.416], [-3.846, 8.712, 14.536], [-1.344, 9.623, 14.71], [-1.986, 2.846, 16.154], [0.661, 3.817, 16.181], [-3.256, 6.679, 16.222], [-0.663, 7.696, 16.275], [-4.672, 10.47, 16.321], [-5.925, 5.774, 16.377], [-3.973, 8.556, 18.205], [2.69, 6.71, 18.15], [-2.612, 4.772, 18.13], [-6.671, 7.672, 18.157], [0.029, 5.724, 18.068], [-1.286, 9.529, 18.213], [0.698, 3.849, 20.056], [-0.629, 7.615, 20.043], [-5.984, 5.757, 20.075], [-1.966, 2.878, 20.04], [-3.303, 6.675, 20.051], [-4.65, 10.484, 20.05], [-2.621, 4.757, 21.902], [-3.987, 8.611, 21.947], [2.722, 6.659, 21.953], [-1.322, 9.576, 21.941], [-6.655, 7.628, 21.973], [0.05, 5.728, 21.902]]}, "structure_relaxed_in_r2scan": {"lattice_angstrom": [[4.012, 5.692, 0.0], [-8.024, 5.692, 0.0], [-2.656, 1.372, 40.008]], "species": ["Sc", "As", "As", "Sc", "As", "Sc", "P", "Sc", "Sc", "Sc", "As", "P", "Sc", "In", "P", "In", "In", "P", "P", "P", "Al", "P", "Al", "Al", "In", "In", "In", "P", "P", "P", "Al", "P", "Al", "P", "Al", "P", "In", "In", "In", "P", "P", "P", "Al", "P", "Al", "P", "Al", "P", "In", "In", "In", "P", "P", "P", "Al", "P", "Al", "P", "Al", "P", "In", "In", "In", "P", "P", "P", "Al", "P", "Al", "P", "Al", "P", "P", "P", "P", "In", "In", "In", "Al", "Al", "P", "P", "Al", "P", "P", "P", "In", "In", "P", "In", "Sc", "As", "Sc", "As", "Sc", "Sc", "P", "As", "Sc", "As", "Sc", "As", "Sc", "Sc", "Sc", "Sc", "As", "As", "As", "Sc", "Sc", "Sc", "As", "As", "As", "Sc", "Sc", "Sc", "As", "As", "As"], "cartesian_positions_angstrom": [[2.03, 6.316, -16.261], [-0.68, 5.285, -16.259], [0.704, 1.499, -16.167], [-4.651, 8.134, -16.14], [-1.986, 9.087, -16.091], [-3.385, 4.404, -16.071], [2.611, 4.437, -14.655], [0.118, 3.508, -14.426], [-1.26, 7.014, -14.382], [-6.842, 5.251, -14.3], [-2.599, 2.466, -14.208], [-3.992, 6.31, -14.168], [1.952, 6.029, -12.624], [-5.886, 8.003, -12.47], [-0.441, 5.128, -12.394], [-3.143, 4.453, -12.356], [-2.053, 8.541, -12.052], [-4.059, 10.135, -11.914], [2.032, 7.058, -10.21], [-5.966, 6.93, -10.061], [-0.031, 5.807, -10.084], [-2.05, 7.075, -9.955], [-4.009, 11.4, -9.937], [-3.973, 5.675, -9.903], [-1.97, 2.802, -8.092], [-6.02, 8.519, -8.079], [-2.033, 8.592, -7.963], [0.002, 4.411, -8.094], [-3.978, 4.343, -7.962], [-4.041, 10.094, -7.967], [-4.012, 5.692, -6.018], [-2.006, 6.986, -6.018], [-8.024, 5.692, -6.018], [-6.018, 6.986, -6.018], [0.0, 5.692, -6.018], [2.006, 6.986, -6.018], [-2.006, 8.538, -4.012], [2.006, 2.846, -4.012], [-2.006, 2.846, -4.012], [-4.012, 4.398, -4.012], [-4.012, 10.09, -4.012], [0.0, 4.398, -4.012], [-4.012, 5.692, -2.006], [-2.006, 6.986, -2.006], [-8.024, 5.692, -2.006], [-6.018, 6.986, -2.006], [0.0, 5.692, -2.006], [2.006, 6.986, -2.006], [-2.006, 8.538, 0.0], [2.006, 2.846, 0.0], [-2.006, 2.846, 0.0], [-4.012, 4.398, 0.0], [-4.012, 10.09, 0.0], [0.0, 4.398, 0.0], [-4.012, 5.692, 2.006], [-2.006, 6.986, 2.006], [-8.024, 5.692, 2.006], [-6.018, 6.986, 2.006], [0.0, 5.692, 2.006], [2.006, 6.986, 2.006], [-2.006, 8.538, 4.012], [2.006, 2.846, 4.012], [-2.006, 2.846, 4.012], [-4.012, 4.398, 4.012], [-4.012, 10.09, 4.012], [0.0, 4.398, 4.012], [-4.012, 5.692, 6.018], [-2.006, 6.986, 6.018], [-8.024, 5.692, 6.018], [-6.018, 6.986, 6.018], [0.0, 5.692, 6.018], [2.006, 6.986, 6.018], [-4.018, 4.386, 7.964], [0.032, 4.373, 8.009], [-4.016, 10.099, 8.085], [-1.996, 2.869, 7.999], [-2.015, 8.554, 8.024], [-5.999, 8.499, 8.062], [-3.882, 5.594, 9.982], [0.013, 5.769, 9.936], [-1.984, 6.999, 9.994], [2.024, 7.033, 9.989], [-4.068, 11.376, 10.127], [-5.969, 6.913, 10.174], [-3.983, 4.212, 11.858], [-0.169, 4.502, 11.923], [1.861, 3.046, 11.99], [-1.998, 2.579, 12.212], [-4.316, 10.464, 12.381], [-2.032, 7.7, 12.491], [-5.915, 5.516, 12.79], [-0.015, 5.639, 13.972], [-2.767, 4.725, 14.349], [-6.565, 7.597, 14.37], [2.751, 6.527, 14.426], [-3.868, 8.712, 14.556], [-1.35, 9.584, 14.685], [-2.0, 2.852, 16.162], [0.659, 3.817, 16.214], [-3.267, 6.677, 16.23], [-0.683, 7.736, 16.341], [-4.68, 10.48, 16.32], [-5.94, 5.736, 16.369], [-3.995, 8.556, 18.214], [2.685, 6.704, 18.155], [-2.612, 4.782, 18.144], [-6.672, 7.667, 18.136], [0.021, 5.726, 18.065], [-1.294, 9.536, 18.216], [0.697, 3.846, 20.059], [-0.63, 7.625, 20.062], [-5.999, 5.763, 20.074], [-1.969, 2.879, 20.031], [-3.309, 6.676, 20.044], [-4.654, 10.49, 20.041], [-2.639, 4.753, 21.889], [-3.983, 8.602, 21.926], [2.718, 6.674, 21.938], [-1.326, 9.574, 21.927], [-6.658, 7.63, 21.958], [0.053, 5.729, 21.891]]}}, {"contact_face": "(100)", "contact_strains_percent": [3.6, -2.0], "area_angstrom2": 91.3, "formula": "Al24As36In28P52Sc38", "electron_barrier_eV": 0.7, "hole_barrier_eV": 1.54, "interface_energy_J_per_m2": 0.76, "k_mesh": [4, 2, 1], "largest_force_eV_per_angstrom": 0.111, "relaxation_settled": true, "thickest_mixed_layer_angstrom": 0.0, "contact_atoms": 74, "contact_atoms_over_3.6_angstrom_from_the_semiconductors": 54, "structure_from_the_learned_potential": {"lattice_angstrom": [[8.024, 0.0, 0.0], [0.0, 11.384, 0.0], [1.993, 1.871, 43.41]], "species": ["As", "As", "Sc", "Sc", "Sc", "Sc", "As", "As", "Sc", "Sc", "As", "As", "Sc", "Sc", "As", "As", "As", "As", "Sc", "Sc", "Sc", "Sc", "As", "As", "Sc", "In", "In", "In", "In", "P", "P", "P", "P", "P", "P", "P", "Al", "Al", "P", "Al", "Al", "In", "In", "In", "In", "P", "P", "P", "P", "Al", "P", "Al", "P", "Al", "P", "Al", "P", "In", "In", "In", "In", "P", "P", "P", "P", "Al", "P", "Al", "P", "Al", "P", "Al", "P", "In", "In", "In", "In", "P", "P", "P", "P", "Al", "P", "Al", "P", "Al", "P", "Al", "P", "In", "In", "In", "In", "P", "P", "P", "P", "Al", "P", "Al", "P", "Al", "P", "Al", "P", "P", "P", "P", "P", "In", "In", "In", "In", "Al", "Al", "P", "Al", "Al", "P", "P", "P", "P", "P", "P", "P", "In", "In", "In", "In", "Sc", "As", "As", "Sc", "Sc", "Sc", "Sc", "As", "As", "As", "As", "Sc", "Sc", "As", "As", "Sc", "Sc", "As", "As", "Sc", "Sc", "Sc", "Sc", "As", "As", "Sc", "Sc", "Sc", "Sc", "Sc", "Sc", "As", "As", "As", "As", "As", "As", "Sc", "Sc", "Sc", "Sc", "Sc", "Sc", "As", "As", "As", "As", "As", "As"], "cartesian_positions_angstrom": [[4.023, 7.538, -17.683], [0.008, 7.538, -17.691], [2.017, 9.457, -17.716], [2.016, 5.616, -17.674], [6.028, 9.453, -17.648], [6.03, 5.618, -17.62], [0.012, 3.715, -17.535], [4.021, 3.716, -17.532], [6.029, 1.845, -17.593], [2.017, 1.841, -17.57], [4.036, 11.358, -17.507], [8.021, 11.358, -17.504], [4.011, 7.551, -15.083], [0.017, 7.551, -15.09], [2.014, 9.444, -15.06], [2.015, 5.654, -14.98], [6.028, 5.711, -14.873], [6.027, 9.354, -14.87], [7.973, 3.84, -14.815], [4.084, 3.838, -14.814], [4.003, 11.255, -14.702], [0.029, 11.256, -14.698], [2.016, 1.829, -14.585], [6.028, 1.818, -14.578], [2.02, 5.778, -12.397], [2.018, 8.793, -12.335], [6.031, 2.665, -12.066], [6.029, 8.938, -12.092], [2.016, 2.594, -12.026], [3.983, 10.391, -12.074], [0.052, 10.392, -12.072], [0.014, 4.28, -11.976], [4.019, 4.275, -11.974], [6.028, 7.052, -10.245], [2.015, 6.95, -10.108], [6.025, 1.278, -9.984], [7.974, 5.676, -10.009], [4.08, 5.678, -10.01], [2.014, 1.263, -9.931], [4.009, 11.376, -9.971], [0.017, 11.377, -9.97], [6.022, 8.472, -8.079], [2.01, 8.528, -8.032], [6.022, 2.856, -8.006], [2.011, 2.888, -8.001], [8.012, 4.414, -8.014], [4.034, 4.414, -8.014], [4.034, 10.047, -8.013], [8.012, 10.047, -8.013], [0.0, 0.0, -6.018], [6.018, 6.986, -6.018], [0.0, 5.692, -6.018], [6.018, 1.294, -6.018], [4.012, 0.0, -6.018], [2.006, 6.986, -6.018], [4.012, 5.692, -6.018], [2.006, 1.294, -6.018], [6.018, 8.538, -4.012], [6.018, 2.846, -4.012], [2.006, 8.538, -4.012], [2.006, 2.846, -4.012], [0.0, 10.09, -4.012], [0.0, 4.398, -4.012], [4.012, 10.09, -4.012], [4.012, 4.398, -4.012], [0.0, 0.0, -2.006], [6.018, 6.986, -2.006], [0.0, 5.692, -2.006], [6.018, 1.294, -2.006], [4.012, 0.0, -2.006], [2.006, 6.986, -2.006], [4.012, 5.692, -2.006], [2.006, 1.294, -2.006], [6.018, 8.538, 0.0], [6.018, 2.846, 0.0], [2.006, 8.538, 0.0], [2.006, 2.846, 0.0], [0.0, 10.09, 0.0], [0.0, 4.398, 0.0], [4.012, 10.09, 0.0], [4.012, 4.398, 0.0], [0.0, 0.0, 2.006], [6.018, 6.986, 2.006], [0.0, 5.692, 2.006], [6.018, 1.294, 2.006], [4.012, 0.0, 2.006], [2.006, 6.986, 2.006], [4.012, 5.692, 2.006], [2.006, 1.294, 2.006], [6.018, 8.538, 4.012], [6.018, 2.846, 4.012], [2.006, 8.538, 4.012], [2.006, 2.846, 4.012], [0.0, 10.09, 4.012], [0.0, 4.398, 4.012], [4.012, 10.09, 4.012], [4.012, 4.398, 4.012], [0.0, 0.0, 6.018], [6.018, 6.986, 6.018], [0.0, 5.692, 6.018], [6.018, 1.294, 6.018], [4.012, 0.0, 6.018], [2.006, 6.986, 6.018], [4.012, 5.692, 6.018], [2.006, 1.294, 6.018], [0.014, 10.041, 8.008], [3.991, 10.041, 8.007], [3.99, 4.411, 8.012], [0.012, 4.41, 8.012], [6.012, 2.884, 8.004], [2.001, 2.852, 8.009], [6.013, 8.523, 8.034], [2.001, 8.466, 8.082], [8.003, 11.37, 9.965], [4.012, 11.37, 9.964], [6.008, 1.257, 9.931], [0.053, 5.666, 10.012], [3.946, 5.665, 10.012], [1.997, 1.271, 9.985], [6.012, 6.936, 10.107], [2.0, 7.041, 10.242], [4.009, 4.264, 11.977], [-0.009, 4.262, 11.977], [4.048, 10.379, 12.062], [7.974, 10.38, 12.064], [6.012, 2.582, 12.031], [1.997, 8.93, 12.085], [2.002, 2.651, 12.074], [6.011, 8.78, 12.329], [6.013, 5.764, 12.403], [1.999, 1.798, 14.581], [6.01, 1.811, 14.586], [4.024, 11.238, 14.689], [7.997, 11.239, 14.694], [0.055, 3.817, 14.817], [3.942, 3.818, 14.818], [1.997, 9.327, 14.855], [1.999, 5.686, 14.885], [6.009, 5.633, 14.986], [6.01, 9.418, 15.047], [4.01, 7.526, 15.083], [-0.015, 7.524, 15.086], [3.992, 11.342, 17.489], [0.007, 11.342, 17.495], [6.012, 1.828, 17.568], [2.0, 1.832, 17.593], [4.008, 3.698, 17.546], [-0.007, 3.698, 17.544], [2.001, 5.595, 17.632], [1.999, 9.433, 17.624], [6.012, 5.595, 17.687], [6.013, 9.435, 17.692], [4.004, 7.514, 17.685], [-0.005, 7.512, 17.688], [4.007, 3.712, 20.337], [4.008, 11.324, 20.286], [4.002, 7.507, 20.371], [-0.002, 3.713, 20.332], [-0.003, 11.324, 20.302], [0.001, 7.507, 20.38], [2.002, 5.598, 20.362], [2.001, 1.828, 20.321], [2.0, 9.426, 20.322], [6.013, 5.6, 20.378], [6.014, 1.825, 20.309], [6.014, 9.426, 20.357], [2.003, 1.83, 23.087], [1.998, 9.416, 23.026], [2.002, 5.604, 23.093], [6.016, 1.829, 23.082], [6.021, 9.416, 23.043], [6.017, 5.603, 23.102], [-0.004, 3.712, 23.094], [-0.002, 11.327, 23.05], [-0.002, 7.5, 23.08], [4.009, 3.71, 23.105], [4.008, 11.327, 23.014], [4.008, 7.502, 23.062]]}, "structure_relaxed_in_r2scan": {"lattice_angstrom": [[8.024, 0.0, 0.0], [0.0, 11.384, 0.0], [1.991, 1.861, 43.43]], "species": ["As", "As", "Sc", "Sc", "Sc", "Sc", "As", "As", "Sc", "Sc", "As", "As", "Sc", "Sc", "As", "As", "As", "As", "Sc", "Sc", "Sc", "Sc", "As", "As", "Sc", "In", "In", "In", "In", "P", "P", "P", "P", "P", "P", "P", "Al", "Al", "P", "Al", "Al", "In", "In", "In", "In", "P", "P", "P", "P", "Al", "P", "Al", "P", "Al", "P", "Al", "P", "In", "In", "In", "In", "P", "P", "P", "P", "Al", "P", "Al", "P", "Al", "P", "Al", "P", "In", "In", "In", "In", "P", "P", "P", "P", "Al", "P", "Al", "P", "Al", "P", "Al", "P", "In", "In", "In", "In", "P", "P", "P", "P", "Al", "P", "Al", "P", "Al", "P", "Al", "P", "P", "P", "P", "P", "In", "In", "In", "In", "Al", "Al", "P", "Al", "Al", "P", "P", "P", "P", "P", "P", "P", "In", "In", "In", "In", "Sc", "As", "As", "Sc", "Sc", "Sc", "Sc", "As", "As", "As", "As", "Sc", "Sc", "As", "As", "Sc", "Sc", "As", "As", "Sc", "Sc", "Sc", "Sc", "As", "As", "Sc", "Sc", "Sc", "Sc", "Sc", "Sc", "As", "As", "As", "As", "As", "As", "Sc", "Sc", "Sc", "Sc", "Sc", "Sc", "As", "As", "As", "As", "As", "As"], "cartesian_positions_angstrom": [[4.02, 7.566, -17.698], [0.006, 7.567, -17.707], [2.014, 9.492, -17.724], [2.013, 5.653, -17.687], [6.026, 9.48, -17.674], [6.026, 5.656, -17.626], [0.01, 3.753, -17.552], [4.017, 3.754, -17.548], [6.026, 1.87, -17.602], [2.013, 1.873, -17.594], [4.035, 11.386, -17.539], [8.016, 11.386, -17.538], [4.003, 7.578, -15.103], [0.022, 7.577, -15.111], [2.012, 9.465, -15.076], [2.012, 5.686, -14.979], [6.025, 5.74, -14.844], [6.025, 9.376, -14.885], [7.981, 3.854, -14.844], [4.069, 3.854, -14.84], [3.989, 11.271, -14.739], [0.037, 11.271, -14.736], [2.013, 1.853, -14.582], [6.024, 1.838, -14.609], [2.011, 5.812, -12.39], [2.017, 8.746, -12.352], [6.024, 2.679, -12.1], [6.026, 8.95, -12.075], [2.012, 2.607, -12.015], [3.964, 10.38, -12.077], [0.066, 10.377, -12.077], [0.018, 4.271, -11.985], [4.005, 4.272, -11.985], [6.022, 7.024, -10.24], [2.01, 6.904, -10.051], [6.023, 1.268, -10.012], [7.976, 5.643, -10.003], [4.068, 5.644, -10.003], [2.011, 1.256, -9.923], [4.007, 11.364, -9.981], [0.015, 11.364, -9.982], [6.02, 8.462, -8.098], [2.009, 8.528, -8.051], [6.021, 2.831, -8.025], [2.009, 2.89, -8.008], [8.0, 4.394, -7.997], [4.041, 4.394, -7.998], [4.034, 10.045, -8.005], [8.007, 10.045, -8.005], [0.0, 0.0, -6.018], [6.018, 6.986, -6.018], [0.0, 5.692, -6.018], [6.018, 1.294, -6.018], [4.012, 0.0, -6.018], [2.006, 6.986, -6.018], [4.012, 5.692, -6.018], [2.006, 1.294, -6.018], [6.018, 8.538, -4.012], [6.018, 2.846, -4.012], [2.006, 8.538, -4.012], [2.006, 2.846, -4.012], [0.0, 10.09, -4.012], [0.0, 4.398, -4.012], [4.012, 10.09, -4.012], [4.012, 4.398, -4.012], [0.0, 0.0, -2.006], [6.018, 6.986, -2.006], [0.0, 5.692, -2.006], [6.018, 1.294, -2.006], [4.012, 0.0, -2.006], [2.006, 6.986, -2.006], [4.012, 5.692, -2.006], [2.006, 1.294, -2.006], [6.018, 8.538, 0.0], [6.018, 2.846, 0.0], [2.006, 8.538, 0.0], [2.006, 2.846, 0.0], [0.0, 10.09, 0.0], [0.0, 4.398, 0.0], [4.012, 10.09, 0.0], [4.012, 4.398, 0.0], [0.0, 0.0, 2.006], [6.018, 6.986, 2.006], [0.0, 5.692, 2.006], [6.018, 1.294, 2.006], [4.012, 0.0, 2.006], [2.006, 6.986, 2.006], [4.012, 5.692, 2.006], [2.006, 1.294, 2.006], [6.018, 8.538, 4.012], [6.018, 2.846, 4.012], [2.006, 8.538, 4.012], [2.006, 2.846, 4.012], [0.0, 10.09, 4.012], [0.0, 4.398, 4.012], [4.012, 10.09, 4.012], [4.012, 4.398, 4.012], [0.0, 0.0, 6.018], [6.018, 6.986, 6.018], [0.0, 5.692, 6.018], [6.018, 1.294, 6.018], [4.012, 0.0, 6.018], [2.006, 6.986, 6.018], [4.012, 5.692, 6.018], [2.006, 1.294, 6.018], [0.016, 10.041, 8.003], [3.989, 10.041, 8.002], [3.981, 4.391, 7.995], [0.024, 4.391, 7.996], [6.014, 2.888, 8.008], [2.003, 2.828, 8.027], [6.014, 8.524, 8.054], [2.002, 8.459, 8.099], [8.007, 11.36, 9.977], [4.016, 11.359, 9.977], [6.012, 1.252, 9.92], [0.046, 5.634, 10.004], [3.955, 5.634, 10.003], [2.0, 1.262, 10.011], [6.012, 6.891, 10.048], [2.0, 7.014, 10.238], [4.016, 4.263, 11.986], [-0.018, 4.262, 11.986], [4.064, 10.365, 12.067], [7.958, 10.368, 12.068], [6.01, 2.598, 12.015], [1.998, 8.942, 12.064], [2.0, 2.671, 12.102], [6.013, 8.73, 12.343], [6.011, 5.799, 12.393], [1.998, 1.816, 14.607], [6.01, 1.832, 14.579], [4.034, 11.248, 14.722], [7.985, 11.248, 14.725], [0.042, 3.831, 14.851], [3.954, 3.831, 14.852], [1.998, 9.345, 14.867], [1.998, 5.711, 14.858], [6.01, 5.659, 14.986], [6.01, 9.44, 15.062], [4.02, 7.546, 15.104], [-0.025, 7.547, 15.108], [3.988, 11.361, 17.516], [0.008, 11.361, 17.521], [6.01, 1.85, 17.593], [1.997, 1.848, 17.601], [4.007, 3.728, 17.565], [-0.012, 3.728, 17.564], [1.997, 5.626, 17.645], [1.997, 9.451, 17.646], [6.01, 5.623, 17.705], [6.01, 9.462, 17.698], [4.003, 7.535, 17.698], [-0.007, 7.533, 17.704], [4.001, 3.737, 20.357], [4.003, 11.343, 20.303], [4.003, 7.529, 20.385], [-0.004, 3.737, 20.357], [-0.007, 11.34, 20.316], [-0.007, 7.53, 20.396], [1.999, 5.624, 20.365], [1.997, 1.85, 20.321], [1.997, 9.441, 20.329], [6.009, 5.625, 20.389], [6.011, 1.847, 20.314], [6.011, 9.443, 20.364], [1.997, 1.847, 23.081], [1.997, 9.434, 23.032], [1.995, 5.627, 23.097], [6.011, 1.846, 23.081], [6.011, 9.437, 23.047], [6.014, 5.626, 23.108], [-0.009, 3.735, 23.11], [-0.007, 11.341, 23.055], [-0.007, 7.523, 23.1], [4.005, 3.732, 23.117], [4.003, 11.342, 23.022], [4.003, 7.524, 23.075]]}}, {"contact_face": "(100)", "contact_strains_percent": [4.0, -2.3], "area_angstrom2": 91.3, "formula": "Al24As34In27P53Sc37", "electron_barrier_eV": 1.01, "hole_barrier_eV": 1.22, "interface_energy_J_per_m2": 1.01, "rough_electron_barriers_at_the_semiconductors_upper_and_lower_faces_from_the_field_in_its_middle_eV": [0.81, 1.2], "k_mesh": [6, 2, 1], "largest_force_eV_per_angstrom": 0.062, "relaxation_settled": true, "thickest_mixed_layer_angstrom": 2.3, "contact_atoms": 71, "contact_atoms_over_3.6_angstrom_from_the_semiconductors": 47, "structure_from_the_learned_potential": {"lattice_angstrom": [[0.0, 5.692, 0.0], [-16.047, 0.0, 0.0], [-0.57, -0.042, 42.961]], "species": ["As", "Sc", "As", "As", "As", "As", "Sc", "As", "Sc", "Sc", "Sc", "Sc", "Sc", "As", "Sc", "Sc", "As", "Sc", "Sc", "As", "As", "P", "As", "Sc", "P", "P", "In", "In", "P", "P", "In", "P", "Al", "Al", "P", "P", "P", "Al", "Al", "In", "In", "In", "P", "P", "In", "P", "P", "Al", "P", "Al", "P", "Al", "P", "Al", "P", "In", "In", "In", "In", "P", "P", "P", "P", "Al", "P", "Al", "P", "Al", "P", "Al", "P", "In", "In", "In", "In", "P", "P", "P", "P", "Al", "P", "Al", "P", "Al", "P", "Al", "P", "In", "In", "In", "In", "P", "P", "P", "P", "Al", "P", "Al", "P", "Al", "P", "Al", "P", "P", "P", "P", "P", "In", "In", "In", "In", "Al", "Al", "Al", "P", "Al", "P", "P", "P", "P", "P", "P", "In", "In", "In", "In", "Sc", "As", "As", "Sc", "As", "Sc", "P", "Sc", "As", "As", "Sc", "Sc", "Sc", "Sc", "Sc", "Sc", "As", "As", "Sc", "Sc", "Sc", "As", "As", "As", "As", "Sc", "As", "Sc", "As", "Sc", "As", "Sc", "As", "Sc", "As", "Sc", "As", "Sc", "As", "Sc", "As", "Sc", "As", "Sc", "As", "Sc", "As", "Sc", "As"], "cartesian_positions_angstrom": [[-2.008, 2.145, -17.218], [-2.005, 4.986, -17.227], [-4.713, 4.993, -17.113], [-15.348, 4.996, -17.136], [-12.703, 2.121, -17.106], [-7.362, 2.114, -17.082], [-10.032, 2.116, -17.091], [-10.034, 4.948, -17.028], [-4.722, 2.157, -17.112], [-12.676, 4.95, -17.12], [-15.342, 2.157, -17.131], [-7.391, 4.945, -17.033], [-2.007, 2.121, -14.659], [-2.026, 5.018, -14.572], [-7.449, 2.21, -14.442], [-12.608, 2.267, -14.457], [-10.027, 2.003, -14.398], [-4.632, 5.032, -14.393], [-15.488, 5.023, -14.402], [-15.363, 2.145, -14.275], [-4.7, 2.14, -14.265], [-7.299, 5.147, -14.218], [-12.775, 5.182, -14.205], [-10.002, 4.826, -14.19], [-8.051, 4.23, -12.322], [-11.931, 4.171, -12.245], [-5.828, 2.892, -11.805], [-14.199, 2.886, -11.796], [-4.071, 4.641, -11.806], [-15.957, 4.636, -11.802], [-1.992, 3.268, -11.607], [-10.028, 1.378, -10.437], [-8.163, 5.67, -10.177], [-11.883, 5.646, -10.166], [-1.998, 1.361, -9.949], [-6.116, 1.258, -9.963], [-13.926, 1.244, -9.957], [-4.05, 5.817, -9.833], [-15.994, 5.812, -9.83], [-10.027, 2.668, -8.212], [-13.932, 2.885, -7.994], [-6.12, 2.89, -7.991], [-8.112, 4.411, -8.097], [-11.94, 4.404, -8.083], [-2.002, 2.914, -7.936], [-4.045, 4.388, -7.96], [-16.005, 4.385, -7.957], [-12.035, 0.0, -6.018], [-14.041, 1.294, -6.018], [-8.024, 0.0, -6.018], [-10.03, 1.294, -6.018], [-4.012, 0.0, -6.018], [-6.018, 1.294, -6.018], [-16.047, 0.0, -6.018], [-2.006, 1.294, -6.018], [-14.041, 2.846, -4.012], [-10.03, 2.846, -4.012], [-6.018, 2.846, -4.012], [-2.006, 2.846, -4.012], [-12.035, 4.398, -4.012], [-8.024, 4.398, -4.012], [-4.012, 4.398, -4.012], [-16.047, 4.398, -4.012], [-12.035, 0.0, -2.006], [-14.041, 1.294, -2.006], [-8.024, 0.0, -2.006], [-10.03, 1.294, -2.006], [-4.012, 0.0, -2.006], [-6.018, 1.294, -2.006], [-16.047, 0.0, -2.006], [-2.006, 1.294, -2.006], [-14.041, 2.846, 0.0], [-10.03, 2.846, 0.0], [-6.018, 2.846, 0.0], [-2.006, 2.846, 0.0], [-12.035, 4.398, 0.0], [-8.024, 4.398, 0.0], [-4.012, 4.398, 0.0], [-16.047, 4.398, 0.0], [-12.035, 0.0, 2.006], [-14.041, 1.294, 2.006], [-8.024, 0.0, 2.006], [-10.03, 1.294, 2.006], [-4.012, 0.0, 2.006], [-6.018, 1.294, 2.006], [-16.047, 0.0, 2.006], [-2.006, 1.294, 2.006], [-14.041, 2.846, 4.012], [-10.03, 2.846, 4.012], [-6.018, 2.846, 4.012], [-2.006, 2.846, 4.012], [-12.035, 4.398, 4.012], [-8.024, 4.398, 4.012], [-4.012, 4.398, 4.012], [-16.047, 4.398, 4.012], [-12.035, 0.0, 6.018], [-14.041, 1.294, 6.018], [-8.024, 0.0, 6.018], [-10.03, 1.294, 6.018], [-4.012, 0.0, 6.018], [-6.018, 1.294, 6.018], [-16.047, 0.0, 6.018], [-2.006, 1.294, 6.018], [-0.016, 4.314, 7.943], [-12.028, 4.362, 7.97], [-7.993, 4.393, 8.056], [-4.048, 4.428, 8.054], [-14.013, 2.839, 8.012], [-9.99, 2.838, 8.047], [-2.1, 2.847, 8.032], [-6.008, 2.78, 8.108], [-0.016, 0.288, 9.523], [-12.181, 5.65, 9.926], [-7.984, 5.684, 10.084], [-10.111, 1.212, 10.058], [-3.946, 5.657, 10.114], [-14.089, 1.349, 10.088], [-1.977, 1.328, 10.1], [-5.966, 1.301, 10.2], [-12.453, 4.437, 11.91], [-8.114, 4.384, 12.056], [-3.53, 4.475, 12.094], [-10.289, 2.79, 12.179], [-1.556, 2.835, 12.168], [-14.505, 2.776, 12.243], [-5.794, 2.953, 12.284], [-10.291, 5.66, 12.501], [-13.278, 2.083, 14.694], [-2.594, 2.064, 14.688], [-2.617, 4.954, 14.712], [-7.924, 2.024, 14.881], [-13.337, 4.962, 14.823], [-15.961, 4.982, 14.834], [-7.868, 4.884, 14.927], [-5.276, 4.926, 14.992], [-10.59, 4.972, 15.016], [-15.972, 2.095, 14.97], [-10.567, 2.134, 15.093], [-5.286, 2.042, 15.103], [-15.964, 4.949, 17.498], [-13.303, 2.112, 17.614], [-2.558, 2.102, 17.592], [-2.58, 4.94, 17.546], [-13.282, 4.951, 17.57], [-7.926, 2.073, 17.669], [-5.253, 4.916, 17.683], [-10.602, 4.954, 17.705], [-15.954, 2.107, 17.614], [-7.934, 4.918, 17.683], [-10.623, 2.104, 17.713], [-5.237, 2.077, 17.712], [-7.932, 4.929, 20.413], [-5.252, 4.933, 20.404], [-5.258, 2.087, 20.418], [-2.574, 2.094, 20.32], [-13.289, 4.941, 20.348], [-10.613, 4.937, 20.422], [-10.606, 2.089, 20.426], [-7.932, 2.083, 20.406], [-2.567, 4.939, 20.308], [-15.947, 4.945, 20.322], [-15.949, 2.097, 20.36], [-13.282, 2.096, 20.35], [-7.936, 2.087, 23.128], [-5.256, 2.092, 23.136], [-5.264, 4.938, 23.117], [-2.576, 4.944, 23.043], [-13.275, 2.094, 23.094], [-10.606, 2.08, 23.137], [-10.6, 4.926, 23.162], [-7.936, 4.932, 23.17], [-2.573, 2.096, 23.03], [-15.945, 2.097, 23.099], [-15.943, 4.943, 23.072], [-13.271, 4.938, 23.113]]}, "structure_relaxed_in_r2scan": {"lattice_angstrom": [[0.0, 5.692, 0.0], [-16.047, 0.0, 0.0], [-0.576, -0.026, 42.959]], "species": ["As", "Sc", "As", "As", "As", "As", "Sc", "As", "Sc", "Sc", "Sc", "Sc", "Sc", "As", "Sc", "Sc", "As", "Sc", "Sc", "As", "As", "P", "As", "Sc", "P", "P", "In", "In", "P", "P", "In", "P", "Al", "Al", "P", "P", "P", "Al", "Al", "In", "In", "In", "P", "P", "In", "P", "P", "Al", "P", "Al", "P", "Al", "P", "Al", "P", "In", "In", "In", "In", "P", "P", "P", "P", "Al", "P", "Al", "P", "Al", "P", "Al", "P", "In", "In", "In", "In", "P", "P", "P", "P", "Al", "P", "Al", "P", "Al", "P", "Al", "P", "In", "In", "In", "In", "P", "P", "P", "P", "Al", "P", "Al", "P", "Al", "P", "Al", "P", "P", "P", "P", "P", "In", "In", "In", "In", "Al", "Al", "Al", "P", "Al", "P", "P", "P", "P", "P", "P", "In", "In", "In", "In", "Sc", "As", "As", "Sc", "As", "Sc", "P", "Sc", "As", "As", "Sc", "Sc", "Sc", "Sc", "Sc", "Sc", "As", "As", "Sc", "Sc", "Sc", "As", "As", "As", "As", "Sc", "As", "Sc", "As", "Sc", "As", "Sc", "As", "Sc", "As", "Sc", "As", "Sc", "As", "Sc", "As", "Sc", "As", "Sc", "As", "Sc", "As", "Sc", "As"], "cartesian_positions_angstrom": [[-2.008, 2.14, -17.221], [-2.01, 4.986, -17.221], [-4.718, 4.98, -17.119], [-15.347, 4.984, -17.145], [-12.702, 2.126, -17.104], [-7.364, 2.121, -17.076], [-10.032, 2.105, -17.072], [-10.034, 4.933, -17.021], [-4.716, 2.138, -17.131], [-12.686, 4.955, -17.128], [-15.349, 2.141, -17.153], [-7.381, 4.95, -17.068], [-2.011, 2.112, -14.648], [-2.029, 5.005, -14.554], [-7.445, 2.195, -14.422], [-12.621, 2.245, -14.441], [-10.029, 1.998, -14.341], [-4.628, 5.049, -14.401], [-15.494, 5.043, -14.421], [-15.372, 2.151, -14.282], [-4.702, 2.147, -14.274], [-7.313, 5.123, -14.222], [-12.755, 5.149, -14.218], [-9.997, 4.837, -14.247], [-8.059, 4.224, -12.323], [-11.927, 4.168, -12.246], [-5.838, 2.912, -11.785], [-14.194, 2.915, -11.777], [-4.078, 4.644, -11.808], [-15.959, 4.644, -11.81], [-1.992, 3.259, -11.664], [-10.029, 1.375, -10.409], [-8.156, 5.666, -10.166], [-11.894, 5.649, -10.158], [-2.001, 1.367, -9.962], [-6.118, 1.254, -9.954], [-13.932, 1.246, -9.953], [-4.045, 5.815, -9.837], [-16.004, 5.813, -9.838], [-10.026, 2.675, -8.204], [-13.943, 2.886, -8.001], [-6.111, 2.89, -7.998], [-8.109, 4.404, -8.088], [-11.944, 4.4, -8.077], [-2.003, 2.909, -7.96], [-4.044, 4.387, -7.958], [-16.009, 4.386, -7.958], [-12.035, 0.0, -6.018], [-14.041, 1.294, -6.018], [-8.024, 0.0, -6.018], [-10.03, 1.294, -6.018], [-4.012, 0.0, -6.018], [-6.018, 1.294, -6.018], [-16.047, 0.0, -6.018], [-2.006, 1.294, -6.018], [-14.041, 2.846, -4.012], [-10.03, 2.846, -4.012], [-6.018, 2.846, -4.012], [-2.006, 2.846, -4.012], [-12.035, 4.398, -4.012], [-8.024, 4.398, -4.012], [-4.012, 4.398, -4.012], [-16.047, 4.398, -4.012], [-12.035, 0.0, -2.006], [-14.041, 1.294, -2.006], [-8.024, 0.0, -2.006], [-10.03, 1.294, -2.006], [-4.012, 0.0, -2.006], [-6.018, 1.294, -2.006], [-16.047, 0.0, -2.006], [-2.006, 1.294, -2.006], [-14.041, 2.846, 0.0], [-10.03, 2.846, 0.0], [-6.018, 2.846, 0.0], [-2.006, 2.846, 0.0], [-12.035, 4.398, 0.0], [-8.024, 4.398, 0.0], [-4.012, 4.398, 0.0], [-16.047, 4.398, 0.0], [-12.035, 0.0, 2.006], [-14.041, 1.294, 2.006], [-8.024, 0.0, 2.006], [-10.03, 1.294, 2.006], [-4.012, 0.0, 2.006], [-6.018, 1.294, 2.006], [-16.047, 0.0, 2.006], [-2.006, 1.294, 2.006], [-14.041, 2.846, 4.012], [-10.03, 2.846, 4.012], [-6.018, 2.846, 4.012], [-2.006, 2.846, 4.012], [-12.035, 4.398, 4.012], [-8.024, 4.398, 4.012], [-4.012, 4.398, 4.012], [-16.047, 4.398, 4.012], [-12.035, 0.0, 6.018], [-14.041, 1.294, 6.018], [-8.024, 0.0, 6.018], [-10.03, 1.294, 6.018], [-4.012, 0.0, 6.018], [-6.018, 1.294, 6.018], [-16.047, 0.0, 6.018], [-2.006, 1.294, 6.018], [-0.009, 4.325, 7.944], [-12.034, 4.36, 7.971], [-7.996, 4.387, 8.043], [-4.038, 4.42, 8.046], [-14.018, 2.83, 8.028], [-9.994, 2.841, 8.049], [-2.083, 2.847, 8.042], [-6.003, 2.779, 8.111], [-0.014, 0.27, 9.558], [-12.174, 5.643, 9.936], [-7.975, 5.662, 10.081], [-10.098, 1.209, 10.037], [-3.943, 5.66, 10.114], [-14.09, 1.339, 10.102], [-1.968, 1.331, 10.093], [-5.97, 1.29, 10.166], [-12.423, 4.428, 11.922], [-8.123, 4.383, 12.057], [-3.52, 4.497, 12.09], [-10.264, 2.798, 12.154], [-1.558, 2.891, 12.137], [-14.523, 2.829, 12.24], [-5.762, 2.87, 12.321], [-10.264, 5.687, 12.498], [-13.28, 2.1, 14.718], [-2.575, 2.073, 14.666], [-2.613, 4.967, 14.721], [-7.939, 2.043, 14.917], [-13.322, 4.973, 14.851], [-15.948, 4.993, 14.816], [-7.875, 4.912, 14.984], [-5.275, 4.942, 14.965], [-10.593, 4.982, 15.016], [-15.959, 2.076, 14.968], [-10.556, 2.116, 15.091], [-5.296, 2.032, 15.075], [-15.965, 4.951, 17.522], [-13.292, 2.116, 17.619], [-2.569, 2.107, 17.588], [-2.573, 4.948, 17.544], [-13.286, 4.957, 17.585], [-7.933, 2.08, 17.685], [-5.254, 4.926, 17.654], [-10.604, 4.951, 17.719], [-15.955, 2.107, 17.603], [-7.939, 4.919, 17.7], [-10.628, 2.106, 17.724], [-5.246, 2.088, 17.702], [-7.933, 4.935, 20.411], [-5.256, 4.94, 20.394], [-5.257, 2.09, 20.404], [-2.577, 2.101, 20.308], [-13.286, 4.948, 20.355], [-10.615, 4.941, 20.434], [-10.611, 2.094, 20.428], [-7.936, 2.088, 20.411], [-2.58, 4.949, 20.3], [-15.951, 4.95, 20.316], [-15.95, 2.102, 20.347], [-13.288, 2.102, 20.354], [-7.942, 2.09, 23.128], [-5.26, 2.1, 23.128], [-5.261, 4.948, 23.102], [-2.579, 4.947, 23.039], [-13.275, 2.095, 23.089], [-10.61, 2.084, 23.156], [-10.607, 4.933, 23.158], [-7.94, 4.934, 23.169], [-2.578, 2.1, 23.024], [-15.951, 2.104, 23.09], [-15.953, 4.951, 23.058], [-13.277, 4.94, 23.118]]}}], "notes_on_the_results": {"notes": ["in 2 of its 4 cells the two crystals have mixed, so the interface isn't abrupt: the barrier there is that of the mixed layer found, and not of the contact's own crystal and face, and the interface energy includes the heat of that reaction, as far as this thin cell and short search let it go", "the search could add or remove atoms at the chemical potentials given, as if from a reservoir, and the interface energy includes what that gained; had the two crystals been their only source, with pure elements left over or the alloy's proportions shifted, the same cells would give 1.32 J/m², or less if those elements reacted in turn"]}, "run_times": ["structure search with the learned potential PET-MAD, 5 runs (83 to 178 atoms): 393 to 705 s each on 16 vCPUs (AMD EPYC, Intel Xeon).", "r²SCAN relaxation in our DFT code, 4 runs (83 to 178 atoms): 74 to 261 s each on 16 vCPUs (AMD EPYC, Intel Xeon).", "r²SCAN single point in our DFT code (83 atoms): 225 s on 16 vCPUs (Intel Xeon).", "r²SCAN single point in our DFT code, 2 runs (121 to 178 atoms): 129 to 155 s each on 16 vCPUs (AMD EPYC).", "r²SCAN single point in our DFT code (175 atoms): 153 s on 60 vCPUs (Intel Xeon)."]}